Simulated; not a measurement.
{"formula": "SiC", "space_group": "P3m1", "property": "relaxed structure and formation energy", "method": {"name": "r²SCAN", "program": "our DFT code", "known_error": "On alloys and other crystals with few anions or none in our tests, it missed measured formation enthalpies by 0.05 eV per atom and volumes by 1.5% on average. Its competing phases and elements may have used one too. Put on one zero, their energies agreed within 0.13 meV per atom in nine of ten, but about one magnetic run in fifty ended in another state."}, "notes": ["A learned potential took the relaxation's first steps, and DFT finished it. No distortion of lower symmetry was looked for, except any that an order of spins or orbitals brings, so the crystal may be unstable against one.", "The hull is built from a list of measured and predicted phases of these elements, in the same method. Most of those were relaxed by a learned potential and then loosely by DFT, which in a few left the potential's cell as it was.", "A label such as Si1 counts that element's sites, in the structure's order.", "The formation energy is relative to diamond Si and graphite.", "The list of phases keeps few compounds that are far from stable, so others may well be bound, and the lowest mixture would then be lower.", "The gap in r²SCAN is typically 20 to 30% too narrow, by our tests."], "caution": "Some of these results are doubtful; see the notes after them.", "structure": {"cell": {"a": 3.079, "c": 90.638}, "sites": [["Si", "1a", 0, 0, 0], ["Si", "1a", 0, 0, 0.0556], ["Si", "1a", 0, 0, 0.1112], ["Si", "1a", 0, 0, 0.2222], ["Si", "1a", 0, 0, 0.2778], ["Si", "1a", 0, 0, 0.3889], ["Si", "1a", 0, 0, 0.4445], ["Si", "1a", 0, 0, 0.5556], ["Si", "1a", 0, 0, 0.6667], ["Si", "1a", 0, 0, 0.7223], ["Si", "1a", 0, 0, 0.8333], ["Si", "1a", 0, 0, 0.8889], ["Si", "1b", "1/3", "2/3", 0.0278], ["Si", "1b", "1/3", "2/3", 0.1389], ["Si", "1b", "1/3", "2/3", 0.1945], ["Si", "1b", "1/3", "2/3", 0.3056], ["Si", "1b", "1/3", "2/3", 0.3612], ["Si", "1b", "1/3", "2/3", 0.4722], ["Si", "1b", "1/3", "2/3", 0.5278], ["Si", "1b", "1/3", "2/3", 0.6111], ["Si", "1b", "1/3", "2/3", 0.6945], ["Si", "1b", "1/3", "2/3", 0.7778], ["Si", "1b", "1/3", "2/3", 0.8611], ["Si", "1b", "1/3", "2/3", 0.9445], ["Si", "1c", "2/3", "1/3", 0.0834], ["Si", "1c", "2/3", "1/3", 0.1667], ["Si", "1c", "2/3", "1/3", 0.25], ["Si", "1c", "2/3", "1/3", 0.3334], ["Si", "1c", "2/3", "1/3", 0.4167], ["Si", "1c", "2/3", "1/3", 0.5], ["Si", "1c", "2/3", "1/3", 0.5833], ["Si", "1c", "2/3", "1/3", 0.6389], ["Si", "1c", "2/3", "1/3", 0.75], ["Si", "1c", "2/3", "1/3", 0.8056], ["Si", "1c", "2/3", "1/3", 0.9167], ["Si", "1c", "2/3", "1/3", 0.9723], ["C", "1a", 0, 0, 0.0208], ["C", "1a", 0, 0, 0.0764], ["C", "1a", 0, 0, 0.132], ["C", "1a", 0, 0, 0.2431], ["C", "1a", 0, 0, 0.2987], ["C", "1a", 0, 0, 0.4097], ["C", "1a", 0, 0, 0.4653], ["C", "1a", 0, 0, 0.5764], ["C", "1a", 0, 0, 0.6875], ["C", "1a", 0, 0, 0.7431], ["C", "1a", 0, 0, 0.8542], ["C", "1a", 0, 0, 0.9098], ["C", "1b", "1/3", "2/3", 0.0487], ["C", "1b", "1/3", "2/3", 0.1597], ["C", "1b", "1/3", "2/3", 0.2153], ["C", "1b", "1/3", "2/3", 0.3264], ["C", "1b", "1/3", "2/3", 0.382], ["C", "1b", "1/3", "2/3", 0.4931], ["C", "1b", "1/3", "2/3", 0.5487], ["C", "1b", "1/3", "2/3", 0.632], ["C", "1b", "1/3", "2/3", 0.7154], ["C", "1b", "1/3", "2/3", 0.7987], ["C", "1b", "1/3", "2/3", 0.882], ["C", "1b", "1/3", "2/3", 0.9654], ["C", "1c", "2/3", "1/3", 0.1043], ["C", "1c", "2/3", "1/3", 0.1876], ["C", "1c", "2/3", "1/3", 0.2709], ["C", "1c", "2/3", "1/3", 0.3543], ["C", "1c", "2/3", "1/3", 0.4376], ["C", "1c", "2/3", "1/3", 0.5209], ["C", "1c", "2/3", "1/3", 0.6042], ["C", "1c", "2/3", "1/3", 0.6598], ["C", "1c", "2/3", "1/3", 0.7708], ["C", "1c", "2/3", "1/3", 0.8264], ["C", "1c", "2/3", "1/3", 0.9375], ["C", "1c", "2/3", "1/3", 0.9931]], "relaxed_in": "r²SCAN", "before_relaxation": {"source": "a measured one from the Crystallography Open Database", "space_group": "P3m1", "cell": {"a": 3.078, "c": 90.65}, "sites": [["Si", "1a", 0, 0, 0], ["Si", "1a", 0, 0, 0.0555], ["Si", "1a", 0, 0, 0.1111], ["Si", "1a", 0, 0, 0.2222], ["Si", "1a", 0, 0, 0.2778], ["Si", "1a", 0, 0, 0.3889], ["Si", "1a", 0, 0, 0.4444], ["Si", "1a", 0, 0, 0.5556], ["Si", "1a", 0, 0, 0.6667], ["Si", "1a", 0, 0, 0.7222], ["Si", "1a", 0, 0, 0.8333], ["Si", "1a", 0, 0, 0.8889], ["Si", "1b", "1/3", "2/3", 0.0278], ["Si", "1b", "1/3", "2/3", 0.1389], ["Si", "1b", "1/3", "2/3", 0.1944], ["Si", "1b", "1/3", "2/3", 0.3056], ["Si", "1b", "1/3", "2/3", 0.3611], ["Si", "1b", "1/3", "2/3", 0.4722], ["Si", "1b", "1/3", "2/3", 0.5278], ["Si", "1b", "1/3", "2/3", 0.6111], ["Si", "1b", "1/3", "2/3", 0.6944], ["Si", "1b", "1/3", "2/3", 0.7778], ["Si", "1b", "1/3", "2/3", 0.8611], ["Si", "1b", "1/3", "2/3", 0.9444], ["Si", "1c", "2/3", "1/3", 0.0833], ["Si", "1c", "2/3", "1/3", 0.1667], ["Si", "1c", "2/3", "1/3", 0.25], ["Si", "1c", "2/3", "1/3", 0.3333], ["Si", "1c", "2/3", "1/3", 0.4167], ["Si", "1c", "2/3", "1/3", 0.5], ["Si", "1c", "2/3", "1/3", 0.5833], ["Si", "1c", "2/3", "1/3", 0.6389], ["Si", "1c", "2/3", "1/3", 0.75], ["Si", "1c", "2/3", "1/3", 0.8056], ["Si", "1c", "2/3", "1/3", 0.9167], ["Si", "1c", "2/3", "1/3", 0.9722], ["C", "1a", 0, 0, 0.0208], ["C", "1a", 0, 0, 0.0764], ["C", "1a", 0, 0, 0.1319], ["C", "1a", 0, 0, 0.243], ["C", "1a", 0, 0, 0.2986], ["C", "1a", 0, 0, 0.4097], ["C", "1a", 0, 0, 0.4653], ["C", "1a", 0, 0, 0.5764], ["C", "1a", 0, 0, 0.6875], ["C", "1a", 0, 0, 0.743], ["C", "1a", 0, 0, 0.8542], ["C", "1a", 0, 0, 0.9097], ["C", "1b", "1/3", "2/3", 0.0486], ["C", "1b", "1/3", "2/3", 0.1597], ["C", "1b", "1/3", "2/3", 0.2153], ["C", "1b", "1/3", "2/3", 0.3264], ["C", "1b", "1/3", "2/3", 0.3819], ["C", "1b", "1/3", "2/3", 0.493], ["C", "1b", "1/3", "2/3", 0.5486], ["C", "1b", "1/3", "2/3", 0.6319], ["C", "1b", "1/3", "2/3", 0.7153], ["C", "1b", "1/3", "2/3", 0.7986], ["C", "1b", "1/3", "2/3", 0.8819], ["C", "1b", "1/3", "2/3", 0.9653], ["C", "1c", "2/3", "1/3", 0.1042], ["C", "1c", "2/3", "1/3", 0.1875], ["C", "1c", "2/3", "1/3", 0.2708], ["C", "1c", "2/3", "1/3", 0.3542], ["C", "1c", "2/3", "1/3", 0.4375], ["C", "1c", "2/3", "1/3", 0.5208], ["C", "1c", "2/3", "1/3", 0.6042], ["C", "1c", "2/3", "1/3", 0.6597], ["C", "1c", "2/3", "1/3", 0.7708], ["C", "1c", "2/3", "1/3", 0.8264], ["C", "1c", "2/3", "1/3", 0.9375], ["C", "1c", "2/3", "1/3", 0.9931]]}}, "values": {"formation_energy_eV_per_atom": -0.3, "energy_above_hull_meV_per_atom": 0, "cohesive_energy_eV_per_atom": 6.44, "band_gap_eV": 2.2, "gap_is_direct": false, "least_direct_gap_eV": 3.36, "density_g_per_cm3": 3.22, "volume_Å3_per_atom": 10.33, "magnetic_order": "none", "dimensions_of_bonding": 3, "is_polar": true, "nearest_neighbours_Å": {"Si–C": 1.88}, "neighbours": {"Si1, Si2, Si3, Si4, Si5, Si6, Si7, Si8, Si9, Si10, Si11, Si12, Si13, Si14, Si15, Si16, Si17, Si18, Si19, Si20, Si21, Si22, Si23, Si24, Si25, Si26, Si27, Si28, Si29, Si30, Si31, Si32, Si33, Si34, Si35 and Si36": "4 C at 1.88 to 1.89 Å [SiC₄ tetrahedron]", "C1, C2, C3, C4, C5, C6, C7, C8, C9, C10, C11, C12, C13, C14, C15, C16, C17, C18, C19, C20, C21, C22, C23, C24, C25, C26, C27, C28, C29, C30, C31, C32, C33, C34, C35 and C36": "4 Si at 1.88 to 1.89 Å"}, "shortest_distances_of_other_pairs_Å": {"Si–Si": 3.08}, "lowest_mixture_of_other_formulas": [{"formula": "C", "share_of_atoms": 0.5}, {"formula": "Si", "share_of_atoms": 0.5}], "energy_above_that_mixture_meV_per_atom": -300}, "measured": ["Measured at an unlisted temperature: a = 3.078 Å and c = 90.650 Å (Krishna and Verma, Acta Crystallographica 17, 51, 1964; COD 2311058). The relaxed volume is 0.1% larger. In the measured cell, the relaxed fractional coordinates put every atom within 0.01 Å of its measured place.", "Measured on SiC (6H, P63mc): band gap 3.0 eV (UV-Vis-NIR transmission).", "Measured on SiC (6-layer polytype, P63mc): band gap 3.02 eV (an indirect gap, less the exciton's binding energy, at 4.2 K, by photoluminescence).", "Measured on SiC (phase not stated): band gap 3.3 eV.", "Measured on SiC (3C, F-43m): cohesive energy 1239.9 kJ/mol, or 6.4254 eV per atom (298 K, enthalpy of atomisation from thermochemical data).", "Measured on SiC (phase not stated): cohesive energy 1250 kJ/mol.", "Measured on SiC (phase not stated): cohesive energy 283 kcal/mol (heat of vaporization).", "Measured on SiC (6H, P63mc): density 3.21 g/cm³.", "Measured on SiC (α, P63mc): density 3190 kg/m³ (ceramic).", "Measured on SiC (α, P63mc): density 3.18 g/cm³ (single crystal, whisker).", "Measured on SiC (cubic, beta, F-43m): formation enthalpy -65.3 kJ/mol (298.15 K).", "Measured on SiC (phase not stated): formation enthalpy -65.3 kJ/mol (298 K, marked uncertain).", "Measured on SiC (cubic, F-43m): smallest direct gap 6.0 eV (300 K).", "Measured on SiC (3C, F-43m): smallest direct gap 6.0 eV (298 K).", "Measured: volume 10.33 Å³/atom (diffraction)."], "notes_on_the_results": {"notes": ["Another structure of this formula, a measured one (COD 9010158) in space group P6_3mc, is level with the crystal, and has nearly the same volume.", "Another structure of this formula is level with the crystal within the error of its estimate. The estimate rests on a stored DFT result in VASP's r²SCAN, shifted by a fit to the scale of our DFT code's r²SCAN. Only the shift depends on a structure that a learned potential relaxed.", "No moments survive from a start with parallel spins.", "The band gap is indirect, from Γ to M. The least direct gap lies at M."]}, "run_times": {"relaxation_and_ground_state": ["The learned potential PET-MAD, first guess at the structure, which DFT may not use (72 atoms): 31 s on 4 vCPUs (Intel Xeon).", "Our DFT code, r²SCAN single point, 2 runs (72 atoms): 23 s (144 k-points) and 69 s (64 k-points, spin-polarised) on 16 vCPUs.", "Our DFT code, r²SCAN relaxation (72 atoms, 64 k-points, 4 steps): 30 s on 16 vCPUs (AMD EPYC).", "Our DFT code, r²SCAN single point with band energies (72 atoms, 64 k-points, bands at 33 k-points): 4 s on one H100 GPU.", "Our DFT code, r²SCAN single point with band energies (72 atoms, 64 k-points, bands at 37 k-points): 36 s on 16 vCPUs (AMD EPYC).", "Our DFT code, r²SCAN single point with band energies (72 atoms, 64 k-points, bands at 16 k-points): 76 s on 4 vCPUs (Intel Xeon 6975P-C).", "Together these used 49 vCPU-minutes and 4 s of an H100."]}}